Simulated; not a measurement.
{"property": "core-level binding energies and their shifts (XPS)", "surface": "bare Cu(110)", "species": "What this step leaves on the surface.", "step": "Dissociative adsorption, on bare Cu(110): ZnEt₂ dissociates at its bond to Et", "equation": "ZnEt₂ → ZnEt* + Et*", "notation": "A star marks what is bound to the surface. Et is ethyl.", "molecules": ["ZnEt₂, diethylzinc (DEZ)"], "structure_from": "r²SCAN+rVV10 in our DFT code relaxed it, after a search with a learned potential. In that functional the step's energy is -2.23 eV, where a negative one is downhill. That doesn't show that the step occurs, and the product may have lower forms.", "series": ["Core levels after a step on several surfaces: ZnEt₂ dissociates at its bond to Et, changing the surface"], "slab": "The slab was cut from the bulk crystal, with 6 atomic layers. The lowest 2 are held at the bulk's places. Here its cell has 72 Cu, Zn, 4 C and 10 H in all, on 1.08 nm², which makes 0.93 of the added species per nm².", "definition": "A binding energy is the energy that takes one electron out of that atom's core shell, with the other electrons relaxed and the nuclei held, as in the main line of an X-ray photoelectron spectrum (XPS). It counts from the Fermi level. For a shift from a gas, the clean face's work function is added. A shift is this line less the other, so that a positive one is a higher binding energy. Its initial-state part is the change in the depth of the shell's Kohn–Sham level without a hole, and its final-state part is the rest, which is negative where the hole is better screened. Satellites, multiplets and vibrations are left out.", "method": "Plane-wave PAW DFT in VASP 6.6.1, in r²SCAN, RPBE and PBEsol, all on that one structure, with a cutoff of 450 eV, real-space projectors, Gaussian smearing of 0.15 eV, a shifted 4×4 mesh, and the Coulomb kernel cut off across the vacuum. The PAW files are Cu, Zn, C and H. Each energy is the difference of two self-consistent total energies, with and without the hole (ΔSCF). The hole is spherical and has no spin, and the rest of the core is frozen. The runs have no spin. The electron goes to the Fermi level. Our own classical correction, for a charge and its mirror image with the calculated dipole, takes out the repulsion of the hole's periodic images. Charges are Bader's, from critic2, and count the hole's own. They're only a rough guide to a shift, since a hole makes its atom's basin swell, and the border between two atoms of one element moves easily. So a species' gain of Bader electrons overstates what the hole draws from the slab, most of all where its atom is bonded to the surface. A bond here is a distance within about 0.4 Å of the sum of two covalent radii.", "scale": "The calculation gives only differences, so each functional is made to match one measured line of each element, which no shift depends on: Zn 2p3/2 at 1021.8 eV from the Fermi level in zinc (as given by the X-Ray Data Booklet); C 1s at 290.84 eV in CH4 gas (as given by Wang and Chong, 2025); Cu 2p3/2 at 932.7 eV from the Fermi level in copper (as given by the X-Ray Data Booklet).", "known_errors": "Our lab check was on faces of metals, clean and with atoms or small molecules. r²SCAN missed 19 measured shifts of the substrate's own top atoms by 0.07 eV on average, or 20% of their mean size (RPBE by 0.06 eV and PBEsol by 0.06 eV), and by 0.1 at most, and had the right sign in 15 of the 15 of 0.2 eV or more. It missed 34 binding energies by 0.20 eV on average, or 0.05% (RPBE by 0.26 eV and PBEsol by 0.27 eV), and by 0.7 at most. In a change of those from one species or surface to another it missed by 0.29 eV, or 23% of the changes' mean size. That met our own marks. It had no case like this one, with such a species on this sort of substrate, so these values' errors may be larger. The scale of Zn is set in a metallic crystal, and carries over to other materials less well. On such scales r²SCAN's binding energies of gases were off from measurements by -0.1 to +0.1 eV for Sn, -1.2 to -0.3 eV for Ti, -1.1 to -0.3 eV for Cr, +0.3 to +0.4 eV for Fe and +0.2 to +0.9 eV for Co (at most 0.3%), and no other element was tested. A distance between such a line and another element's has that error too, and shifts between like compounds should be surer. On the molecules by which we chose the PAW files, r²SCAN's shifts differed on average from those of all-electron PySCF, whose whole core relaxes, by 0.14 eV for Zn (6%; 3 molecules; 0.29 eV in the final-state part alone), 0.05 eV for C (1%; 10 molecules; 0.03 eV in the final-state part alone) and 0.09 eV for Cu (16%; 3 molecules; 0.10 eV in the final-state part alone). In tests on Al, Cu or Ru, a line moved by 0.02 eV on average and 0.07 at most with the holes twice as far apart, at the same coverage (6 holes, in PBEsol); by 0.01 eV on average and 0.02 at most with a finer k-mesh (6 holes, in PBEsol); by 0.04 eV on average and 0.14 at most with a cutoff of 600 eV and exact projectors (6 holes, in r²SCAN). At the top of a tall species the holes' distance moved one by 0.11 eV. No thicker slab of a metal was tested. No shift of a surface species from a free molecule was checked against measurements, and such a one also has the error of the face's vacuum level. The lines are for this coverage, and include the field of the species in the other cells. In three PBEsol tests outside metals, a quarter of the coverage moved a line by 0.14 to 0.37 eV, or 14 to 27% of the species' change to the vacuum level. A line also depends on its structure: bonds 0.02 Å shorter moved one molecule's Hf 4f by 0.22 eV.", "substrate": {"about": "Its own lines are of a hole in a supercell of 64 atoms of the bulk crystal, at the slab's calculated lattice. The scales' crystals have lattices of their own, so even a pure metal's line can differ a little from the one that sets its scale.", "binding_energy_eV": {"Cu 2p3/2": {"r²SCAN": 932.8, "RPBE": 932.81, "PBEsol": 932.81}}, "clean_face's_work_function_eV": {"r²SCAN": 4.47, "RPBE": 4.26, "PBEsol": 4.56}, "work_function_with_the_species_in_r²SCAN_eV": 4.37}, "lines": [{"line": "Zn 2p3/2", "atom": "Zn1", "which_is": "Zn in C2H5Zn, bonded to C, and to 5 Cu of the surface", "atoms_like_it_with_itself": 1, "bond_lengths_ang": {"C": [1.97], "surface Cu": [2.45, 2.55, 2.56, 2.57, 2.58]}, "height_over_the_clean_face's_outermost_heavy_atom_ang": 1.3, "binding_energy_eV": {"r²SCAN": 1021.04, "RPBE": 1021.08, "PBEsol": 1021.06}, "shifts": [{"from": "free ZnEt2's Zn bonded to 2 C", "eV": {"r²SCAN": -2.9, "RPBE": -2.93, "PBEsol": -2.74}, "initial-state_part_in_r²SCAN_eV": 0.49, "final-state_part_in_r²SCAN_eV": -3.39}], "in_r²SCAN": {"bader_charge_without_and_with_the_hole_e": [0.42, 0.7], "species'_gain_of_bader_electrons_with_the_hole": 0.78, "correction_for_the_hole's_images_already_included_eV": 0.0}}, {"line": "C 1s", "atom": "C2", "which_is": "C in C2H5, bonded to 2 H and C, and to 2 Cu of the surface", "atoms_like_it_with_itself": 1, "bond_lengths_ang": {"H": [1.1, 1.11], "C": [1.53], "surface Cu": [2.06, 2.13]}, "height_over_the_clean_face's_outermost_heavy_atom_ang": 1.8, "binding_energy_eV": {"r²SCAN": 283.43, "RPBE": 283.53, "PBEsol": 283.59}, "shifts": [{"from": "free ZnEt2's C bonded to 2 H, C and Zn", "eV": {"r²SCAN": -1.55, "RPBE": -1.64, "PBEsol": -1.47}, "initial-state_part_in_r²SCAN_eV": 1.3, "final-state_part_in_r²SCAN_eV": -2.85}], "in_r²SCAN": {"bader_charge_without_and_with_the_hole_e": [-0.32, -1.14], "species'_gain_of_bader_electrons_with_the_hole": 0.68, "correction_for_the_hole's_images_already_included_eV": -0.01}}, {"line": "C 1s", "atom": "C3", "which_is": "C in C2H5Zn, bonded to 2 H, C and Zn", "atoms_like_it_with_itself": 1, "bond_lengths_ang": {"H": [1.09, 1.09], "C": [1.53], "Zn": [1.97]}, "height_over_the_clean_face's_outermost_heavy_atom_ang": 3.3, "binding_energy_eV": {"r²SCAN": 282.96, "RPBE": 283.09, "PBEsol": 283.12}, "shifts": [{"from": "free ZnEt2's C bonded to 2 H, C and Zn", "eV": {"r²SCAN": -2.02, "RPBE": -2.08, "PBEsol": -1.94}, "initial-state_part_in_r²SCAN_eV": 0.37, "final-state_part_in_r²SCAN_eV": -2.39}], "in_r²SCAN": {"bader_charge_without_and_with_the_hole_e": [-0.28, -1.12], "species'_gain_of_bader_electrons_with_the_hole": 0.65, "correction_for_the_hole's_images_already_included_eV": -0.1}}, {"line": "C 1s", "atom": "C4", "which_is": "C in C2H5, bonded to 3 H and C", "atoms_like_it_with_itself": 1, "bond_lengths_ang": {"H": [1.09, 1.09, 1.1], "C": [1.53]}, "height_over_the_clean_face's_outermost_heavy_atom_ang": 2.6, "binding_energy_eV": {"r²SCAN": 284.18, "RPBE": 284.23, "PBEsol": 284.14}, "shifts": [{"from": "free ZnEt2's C bonded to 3 H and C", "eV": {"r²SCAN": -1.71, "RPBE": -1.84, "PBEsol": -1.71}, "initial-state_part_in_r²SCAN_eV": 0.58, "final-state_part_in_r²SCAN_eV": -2.29}], "in_r²SCAN": {"bader_charge_without_and_with_the_hole_e": [0.01, -1.12], "species'_gain_of_bader_electrons_with_the_hole": 0.51, "correction_for_the_hole's_images_already_included_eV": -0.05}}, {"line": "C 1s", "atom": "C5", "which_is": "C in C2H5Zn, bonded to 3 H and C", "atoms_like_it_with_itself": 1, "bond_lengths_ang": {"H": [1.09, 1.09, 1.1], "C": [1.53]}, "height_over_the_clean_face's_outermost_heavy_atom_ang": 3.6, "binding_energy_eV": {"r²SCAN": 284.25, "RPBE": 284.34, "PBEsol": 284.25}, "shifts": [{"from": "free ZnEt2's C bonded to 3 H and C", "eV": {"r²SCAN": -1.64, "RPBE": -1.73, "PBEsol": -1.6}, "initial-state_part_in_r²SCAN_eV": 0.28, "final-state_part_in_r²SCAN_eV": -1.92}], "in_r²SCAN": {"bader_charge_without_and_with_the_hole_e": [0.06, -1.09], "species'_gain_of_bader_electrons_with_the_hole": 0.54, "correction_for_the_hole's_images_already_included_eV": -0.15}}, {"line": "Cu 2p3/2", "atom": "Cu6", "which_is": "surface Cu bonded to 11 Cu, and to Zn of the species", "atoms_like_it_with_itself": 1, "bond_lengths_ang": {"Cu": "2.48 to 2.55", "species Zn": [2.45]}, "height_over_the_clean_face's_outermost_heavy_atom_ang": -1.1, "binding_energy_eV": {"r²SCAN": 932.86, "RPBE": 932.88, "PBEsol": 932.88}, "shifts": [{"from": "the substrate's own line", "eV": {"r²SCAN": 0.06, "RPBE": 0.07, "PBEsol": 0.07}, "initial-state_part_in_r²SCAN_eV": 0.16, "final-state_part_in_r²SCAN_eV": -0.1}], "in_r²SCAN": {"bader_charge_without_and_with_the_hole_e": [-0.01, 0.52], "correction_for_the_hole's_images_already_included_eV": 0.0}}, {"line": "Cu 2p3/2", "atom": "Cu7", "which_is": "surface Cu bonded to 7 Cu, and to C of the species", "atoms_like_it_with_itself": 2, "bond_lengths_ang": {"Cu": "2.42 to 2.56", "species C": [2.13]}, "height_over_the_clean_face's_outermost_heavy_atom_ang": 0.1, "binding_energy_eV": {"r²SCAN": 932.49, "RPBE": 932.51, "PBEsol": 932.51}, "shifts": [{"from": "the substrate's own line", "eV": {"r²SCAN": -0.31, "RPBE": -0.3, "PBEsol": -0.3}, "initial-state_part_in_r²SCAN_eV": -0.38, "final-state_part_in_r²SCAN_eV": 0.07}], "in_r²SCAN": {"bader_charge_without_and_with_the_hole_e": [0.17, 0.65], "range_of_the_like_atoms'_initial-state_shifts_from_this_one_eV": [0.0, 0.09], "correction_for_the_hole's_images_already_included_eV": 0.0}}, {"line": "Cu 2p3/2", "atom": "Cu8", "which_is": "surface Cu bonded to 7 Cu, and to Zn of the species", "atoms_like_it_with_itself": 4, "bond_lengths_ang": {"Cu": "2.44 to 2.56", "species Zn": [2.58]}, "height_over_the_clean_face's_outermost_heavy_atom_ang": 0.0, "binding_energy_eV": {"r²SCAN": 932.54, "RPBE": 932.55, "PBEsol": 932.53}, "shifts": [{"from": "the substrate's own line", "eV": {"r²SCAN": -0.26, "RPBE": -0.26, "PBEsol": -0.28}, "initial-state_part_in_r²SCAN_eV": -0.49, "final-state_part_in_r²SCAN_eV": 0.23}], "in_r²SCAN": {"bader_charge_without_and_with_the_hole_e": [-0.03, 0.41], "correction_for_the_hole's_images_already_included_eV": 0.0}}], "agreement_of_the_functionals": {"shifts_whose_sign_they_agree_on": 7, "shifts_whose_sign_they_disagree_on": 0, "other_shifts_within_0.1_eV_of_zero_in_one_or_more": 1, "their_mean_span": "0.10 eV, or 8% of the shifts' mean size"}, "clean_face's_top_atoms'_binding_energies_in_r²SCAN_eV": ["Cu bonded to 7 Cu, 0.0 Å deep: 932.38", "Cu bonded to 11 Cu, 1.1 Å deep: 932.71", "Cu bonded to 12 Cu, 2.5 Å deep: 932.77"], "structure": {"about": "In Å, with z along the outward normal. The atoms with lines are numbered, and the rest of the species and the slab's nearest atoms follow.", "cell_ang": [[10.07, 0.0, 0.0], [0.0, 10.681, 0.0], [0.0, 0.0, 21.0]], "atoms": ["Zn1 0.00 0.00 0.00", "C2 5.11 -1.79 0.48", "C3 0.29 0.01 1.95", "C4 5.33 -0.49 1.26", "C5 1.77 0.07 2.28", "Cu6 0.02 0.01 -2.45", "Cu7 3.84 -1.78 -1.22", "Cu8 1.28 -1.81 -1.31", "H 2.24 0.97 1.86", "H 1.96 0.09 3.36", "H 2.32 -0.79 1.87", "H -0.25 0.87 2.36", "H -0.17 -0.89 2.37", "H 4.66 0.30 0.91", "H 5.16 -0.63 2.33", "H 6.36 -0.12 1.13", "H 5.77 -2.59 0.84", "H 4.10 -2.19 0.71", "Cu 6.26 -1.79 -1.22", "Cu 2.55 -3.55 -2.46", "Cu 1.28 -1.78 -3.77", "Cu 0.02 -3.57 -2.47", "Cu 2.54 -0.01 -2.44", "Cu -1.25 -1.80 -1.31", "Cu -1.24 1.81 -1.31", "Cu 1.27 1.81 -1.31", "Cu 5.05 -3.57 -2.48", "Cu 5.05 0.02 -2.47", "Cu 3.79 -1.77 -3.73", "Cu -2.51 -0.01 -2.44", "Cu 0.02 0.00 -5.00", "Cu 1.28 1.78 -3.77", "Cu -1.24 1.79 -3.77", "Cu -1.24 -1.78 -3.77", "Cu 3.79 1.81 -1.32", "Cu -3.75 1.81 -1.33", "Cu -3.75 -1.77 -3.74", "Cu 1.28 -5.33 -1.32", "Cu 6.31 -5.35 -1.33", "Cu 0.02 3.58 -2.47", "Cu 3.79 -5.35 -1.33", "Cu 2.53 0.00 -5.01"]}, "run_times": ["the ground state of a slab in VASP, in PBEsol and then RPBE and then r²SCAN (87 atoms): 3,182 s on 16 vCPUs (Intel Xeon).", "a core hole of a slab in VASP, in PBEsol and then RPBE and then r²SCAN, 8 runs (87 atoms): 2,264 to 3,108 s each on 16 vCPUs (AMD EPYC, Intel Xeon)."]}